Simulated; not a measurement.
{"formula": "La2NiO3F2", "space_group": "Cccm", "property": "band gap and magnetic moments under pressure", "method": {"name": "r²SCAN+U (U = 2.4 eV on Ni), from cells of slightly less and more volume with the shape and atoms relaxed, at 0 K", "program": "dft", "known_error": "In our tests of r²SCAN on nine mostly stiff crystals without moments, the gap's dE/d ln V was on average 1.0 eV from the measured one and its dE/dP 7 meV per GPa, though a soft crystal's error per GPa can be many times that, and those tests say nothing of a magnet's slopes."}, "notes": ["The remaining notes are on the crystal's structure and ground state.", "In our tests on oxides of divalent Mn or Ni, the gap in r²SCAN with a U was mostly too narrow, by up to 1.8 eV.", "r²SCAN+U can choose the wrong magnetic order, or give one to a crystal that really has none."], "caution": "Some of these results are doubtful; see the notes after them.", "values": {"gap_slope_with_pressure_meV_per_GPa": -10.9, "gap_slope_with_log_volume_eV": 1.15, "least_direct_gap_slope_with_log_volume_eV": 1.01, "log_moment_slope_with_log_volume": 0.08, "hydrostatic_bulk_modulus_GPa": 105}, "structure": {"cell": {"a": 5.802, "b": 12.98, "c": 5.65}, "sites": [["La", "8l", 0.2153, 0.8912, 0], ["Ni", "4e", 0.25, 0.25, 0], ["O", "4a", 0, 0, 0.25], ["O", "8h", 0, 0.2265, 0.25], ["F", "8l", 0.1381, 0.4094, 0]], "relaxed_in": "r²SCAN+U (U = 2.4 eV on Ni)", "starting_structure": "a calculated one from the Open Quantum Materials Database"}, "ground_state": {"method": "r²SCAN+U", "program": "dft", "energy_above_hull_meV_per_atom": 108, "band_gap_eV": 3.24, "magnetic_order": "antiferromagnetic"}, "notes_on_the_results": {"notes": ["With 2% less and more volume (steps of 0.02 in ln V), and the shape and atoms relaxed, in the same magnetic order, the pressure changes by +2.24 and −1.95 GPa, which is a bulk modulus of 105 GPa. Each 1% of volume changes a by 0.16%, b by 0.54% and c by 0.31%.", "The r²SCAN+U gap changes by −20 meV when squeezed and by +26 meV when stretched, so dE/d ln V is 1.15 eV and dE/dP is −10.9 meV per GPa.", "The least direct gap changes by −17 meV when squeezed and by +24 meV when stretched, so its dE/d ln V is 1.01 eV and its dE/dP is −9.7 meV per GPa.", "The integral of the spin density's size, which is 0.24 μB per atom, changes by −0.15% when squeezed and by +0.15% when stretched, so d ln m/d ln V is 0.08.", "Its elastic constants didn't settle whether the structure is mechanically stable, and these results are for it with its symmetry kept."]}, "run_times": {"this_property": ["r²SCAN+U relaxation in a fixed cell, 8 runs (16 atoms, 200 k-points, spin-polarised): from 29 s (3 steps) to 56 s (6 steps) on 16 vCPUs (AMD EPYC), summing to 5.5 min.", "r²SCAN+U single point with band energies, 3 runs (16 atoms, 200 k-points, bands at 55 k-points, spin-polarised): 19 to 20 s each on 16 vCPUs (AMD EPYC), summing to 58 s.", "Together these used 1.7 vCPU-hours."]}}